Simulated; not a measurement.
{"formula": "SrVSi2O6", "space_group": "C2/c", "property": "magnetocrystalline anisotropy and orbital moments", "method": {"name": "r²SCAN with spin–orbit coupling, in the projected form, by second variation", "program": "dft", "known_error": "On insulators with first-row d³ or high-spin d⁵ ions in our tests, it missed the measured anisotropy by up to 0.35 meV per magnetic atom. On eight of those in the DFT code, second variation missed by up to 0.13 meV, which was half of that crystal's measured value, and gave the wrong sign for one with a tiny anisotropy. r²SCAN has no unique form for spins that can tilt. On 60 random magnets with small cells, in the DFT code but with older PAW data and coarser k-meshes, the spin–orbit part in its multicollinear form, which we trust less, differed from the projected form's by a median of 21%, and had the other sign for 6. In the projected form, second variation came within 10% of self-consistent runs for 56 of the 58 of those that had both."}, "notes": ["Spin–orbit coupling is added to the collinear state by second variation. In r²SCAN the spin moments within atomic spheres are V ±2.24 μB. This calculation leaves out the U, so its moments and gap differ from the ground state's. Without spin–orbit coupling, and on a rough k-mesh, the gap is about 2.2 eV.", "The anisotropy is for 0 K, and includes the dipolar energy. We haven't tested the orbital moments against measurements.", "The remaining notes are on the crystal's structure and ground state.", "In our tests on oxides, the gap in r²SCAN with a U missed measured ones by 0.5 eV on average, and was about as often too wide as too narrow.", "r²SCAN+U can choose the wrong magnetic order, or give one to a crystal that really has none."], "caution": "Some of these results are doubtful; see the notes after them.", "values": {"anisotropy_constant_MJ_per_m3": 0.032, "anisotropy_energy_meV_per_magnetic_atom": 0.023, "easy_axis": "[−0.31 0 1]", "hard_axis": "b", "direction_is_clear_of_the_known_error": false, "orbital_moments_μB": {"spins along [−0.31 0 1]": {"V": -0.026}, "spins along [0.73 0 1]": {"V": -0.025}}}, "structure": {"cell": {"a": 9.975, "b": 9.307, "c": 5.26, "beta": 103.8}, "sites": [["Sr", "4e", 0, 0.1969, 0.25], ["V", "4e", 0, 0.592, 0.25], ["Si", "8f", 0.2149, 0.0908, 0.782], ["O", "8f", 0.1196, 0.4176, 0.1471], ["O", "8f", 0.1437, 0.2424, 0.7042], ["O", "8f", 0.1536, 0.0156, 0.0197]], "relaxed_in": "r²SCAN+U (U = 1 eV on V)", "starting_structure": "a guess, made by putting other elements into another crystal's structure, and relaxing or resizing it with learned potentials"}, "ground_state": {"method": "r²SCAN+U", "program": "dft", "energy_above_hull_meV_per_atom": 0, "magnetic_order": "antiferromagnetic"}, "notes_on_the_results": {"notes": ["In the calculated order, spins are opposed in all of the V–V pairs at 3.14 Å. The real crystal's pattern can be another.", "The easiest direction comes out as [−0.31 0 1]. Spins along [0.73 0 1] cost 0.0235 meV per magnetic atom more, and along b, the hardest, 0.0300. The barrier between the first two is K = 0.0317 MJ/m³, to within about 0.0002 from the k-points and their smearing. K is less than semilocal functionals usually miss by in an insulator, so which direction is easier isn't settled.", "In meV per magnetic atom, the energy along [0.73 0 1] less that along [−0.31 0 1] is made of +0.0341 from spin–orbit coupling in second variation and −0.0106 from the dipolar fields between the atoms (without a sample's shape). Half the change in each element's spin–orbit energy is Sr −0.0011, V +0.0343, Si +0.0005, O +0.0005. That splits what two elements cause together equally between them, and would add up to the first part if second order were exact.", "Orbital moments are means over a site's atoms, projected on orthogonalised (Löwdin) atomic orbitals, in second variation, and positive where parallel to the atom's spin.", "The dipolar part is summed over the spin density of the run without spin–orbit coupling. It leaves out each atom's field on itself, taking an atom to be all the points that lie nearest to it. With touching spheres as the atoms, it would be −0.0060 meV per magnetic atom, in place of −0.0106.", "In its projected form, r²SCAN sees the spin density only along the direction that is being tested, so a tilt of the spins away from that direction has no exchange field.", "The finest k-mesh has 384 points, with a smearing of 0.05 eV. The directions are compared by their free energies at that smearing. The PAW data and the cutoff, of 594 eV, are the defaults of the DFT code."]}, "run_times": {"this_property": ["r²SCAN single point (20 atoms, 48 k-points, spin-polarised): 55 s on 4 vCPUs (Intel Xeon).", "NumPy and SciPy, dipolar sum over the spin density: 25 s on 4 vCPUs (Intel Xeon).", "r²SCAN single point with force-theorem magnetic anisotropy, continued from the converged state (20 atoms, 48 k-points, 384-point k-mesh for the non-self-consistent bands, spin-polarised): 6.8 min on 4 vCPUs (Intel Xeon).", "Together these used 33 vCPU-minutes."]}}